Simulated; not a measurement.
{"series": "Hyperfine couplings: oxygen vacancies in amorphous In–Ga–Zn oxides with In:Zn = 2:1", "what_changes": "Ga's share of the cations, and the rate of cooling where the members' names differ in it", "about": "These values are gathered from the members' own records, and the series may have further members that aren't given here. A pair of members is compared in the methods that have both. The methods disagree on it if two put it in opposite orders, each by more than any stated margin, and it's otherwise too close to tell if one is within that margin. Signs are counted likewise. A percentage is null where the mean size is within the margin. Agreement between methods doesn't show that they're right.", "quantities": [{"quantity": "the mean over a film of the standard deviation of the whole ESR pattern at charge +1, in mT", "methods_and_checks": ["Plane-wave PAW DFT in VASP 6.6.1, with the potentials In_d, Ga_d_GW, Zn, O and H, at 450 eV, in a periodic amorphous cell of about 72 metal atoms, made self-consistent at the one k-point (¼, ¼, ¼). Each run begins with a rough one in PBEsol, which in a charged cell gives a BRMIX warning, as it starts from neutral atoms. Every run is a single point at a structure that r²SCAN relaxed in our DFT code, in a cell that a learned potential had quenched. A defect's structure is a minimum from a search about one site. It needn't be the lowest there, nor its charge the stable one. The cell has one defect for about 100 O, and a uniform background cancels any charge. Its O are matched to the perfect film's by the least movement, which also names any vacant site, and a distance from the defect is from the nearest of that site and its H. r²SCAN and LAK are meta-GGAs, and HSE06 is a screened hybrid. A hyperfine coupling, as ESR or ENDOR sees it, is between the cell's one unpaired electron and a nucleus, with the atoms at rest, scalar relativity and no spin–orbit coupling. It has an isotropic (Fermi contact) part and a dipolar one, and its principal values include both. The core's polarisation is included for O, and left out for the metals. The nuclear g-factors are 5.586 for ¹H, −0.758 for ¹⁷O, 1.231 for ¹¹⁵In, 1.344 for ⁶⁹Ga and 0.350 for ⁶⁷Zn, from PySCF's table. An atom's spin is that within its own sphere, so the atoms' spins add up to less than one, and H's small sphere holds only about 37% of a neutral H atom's. The spread is the share of the atoms over which the spin lies, by the participation ratio of their spins' sizes. The pattern's standard deviation is that in field of all the ESR lines together, resolved splittings included, from the couplings of all the cell's In, Ga and H, taken as those isotopes, over all directions, at a g of 2 and in a much greater field. It isn't one line's width, and where one nucleus gives most of it, ESR may see separate lines. In, Ga and Zn count as bonded to O within 2.65, 2.35 and 2.5 Å, and to H within 2.45, 2.2 and 2.25, and H to O within 1.3. Such a form is almost never the stable one, and many sites have none. Of about 2,100, 99% lay over the mean of the two neighbouring charges in HSE06, and a neutral H atom by 1.7 to 3.2 eV. In eight small radicals in r²SCAN, each element's largest principal values were on average within 3% of those of PySCF with all electrons. In another, whose spin lies in a p orbital of O, r²SCAN's isotropic part there was 50% too large, and HSE06's 4%. At a Zn with spin in its d shell, the core's term that is left out can exceed the isotropic coupling. In six defects' cells in r²SCAN, four k-points moved the largest isotropic coupling by at most 3%, though in three the gap closed, so a larger cell, which wasn't tried, might not hold the electron so. LAK's and HSE06's values are at r²SCAN's structure, and would differ at their own. No second code has repeated a film. Against the largest principal values at ten nuclei, of interstitial Zn in ZnSe, H in CaF₂, muonium in MgO and the radicals ZnH, GaO and InO, HSE06's median miss was 5%, with eight within 30%, which passes our bars of 15% and three quarters. r²SCAN's was 5%, and LAK's 6%. But the only Ga and In among them, in GaO and InO, were 46 and 68% too small in HSE06, 30 and 44% in r²SCAN, and 10 and 12% in LAK. We found no measured coupling of a vacancy, or in a film. Sites with no such form, which can be most of them, give no value. Two sites that lead to one form count once, and a quantity is over those that have it in all its methods. The methods share their atoms, so they can agree on a difference that is only the sample's scatter."], "members": [{"member": "In:Ga:Zn = 2:0:1, cooled at 30 K/ps", "note": "Over 11 values, with a standard error of about 24.8. In 9, the form is shallow in r²SCAN, and may ionise in a larger cell. In 3, the form relaxes to another structure in HSE06.", "r²SCAN": 347.2, "LAK": 366.7, "HSE06": 379.8}, {"member": "In:Ga:Zn = 2:1:1, cooled at 10 K/ps", "note": "Over 25 values, with a standard error of about 24.2. In 12, the form is shallow in r²SCAN, and may ionise in a larger cell. In 4, the form lies over another that a wider search found at its site.", "r²SCAN": 215.2, "LAK": 214.0, "HSE06": 231.7}, {"member": "In:Ga:Zn = 2:3:1, cooled at 10 K/ps", "note": "Over 28 values, with a standard error of about 38.6. In 9, the form is shallow in r²SCAN, and may ionise in a larger cell. In 1, the form relaxes to another structure in HSE06. In 4, the form lies over another that a wider search found at its site.", "r²SCAN": 217.7, "LAK": 220.3, "HSE06": 231.6}], "agreement": {"margin": 54.6, "all methods": {"on_each_member's_sign": {"agree": 3, "disagree": 0}, "on_each_pair's_order": {"agree": 2, "disagree": 0, "too_close_to_tell": 1}}, "LAK against r²SCAN": {"on_each_member's_sign": {"agree": 3, "disagree": 0}, "on_each_pair's_order": {"agree": 2, "disagree": 0, "too_close_to_tell": 1}, "mean_difference": 6.97, "mean_absolute_difference_as_percent_of_the_mean_size": 3.0, "mean_absolute_difference_in_changes_between_members_as_percent_of_their_mean_size": 15.7}, "HSE06 against r²SCAN": {"on_each_member's_sign": {"agree": 3, "disagree": 0}, "on_each_pair's_order": {"agree": 2, "disagree": 0, "too_close_to_tell": 1}, "mean_difference": 21.0, "mean_absolute_difference_as_percent_of_the_mean_size": 8.1, "mean_absolute_difference_in_changes_between_members_as_percent_of_their_mean_size": 14.2}}}, {"quantity": "the mean over a film of ¹¹⁵In's isotropic coupling at the metal with the most spin at charge +1, in MHz", "methods_and_checks": ["Plane-wave PAW DFT in VASP 6.6.1, with the potentials In_d, Ga_d_GW, Zn, O and H, at 450 eV, in a periodic amorphous cell of about 72 metal atoms, made self-consistent at the one k-point (¼, ¼, ¼). Each run begins with a rough one in PBEsol, which in a charged cell gives a BRMIX warning, as it starts from neutral atoms. Every run is a single point at a structure that r²SCAN relaxed in our DFT code, in a cell that a learned potential had quenched. A defect's structure is a minimum from a search about one site. It needn't be the lowest there, nor its charge the stable one. The cell has one defect for about 100 O, and a uniform background cancels any charge. Its O are matched to the perfect film's by the least movement, which also names any vacant site, and a distance from the defect is from the nearest of that site and its H. r²SCAN and LAK are meta-GGAs, and HSE06 is a screened hybrid. A hyperfine coupling, as ESR or ENDOR sees it, is between the cell's one unpaired electron and a nucleus, with the atoms at rest, scalar relativity and no spin–orbit coupling. It has an isotropic (Fermi contact) part and a dipolar one, and its principal values include both. The core's polarisation is included for O, and left out for the metals. The nuclear g-factors are 5.586 for ¹H, −0.758 for ¹⁷O, 1.231 for ¹¹⁵In, 1.344 for ⁶⁹Ga and 0.350 for ⁶⁷Zn, from PySCF's table. An atom's spin is that within its own sphere, so the atoms' spins add up to less than one, and H's small sphere holds only about 37% of a neutral H atom's. The spread is the share of the atoms over which the spin lies, by the participation ratio of their spins' sizes. The pattern's standard deviation is that in field of all the ESR lines together, resolved splittings included, from the couplings of all the cell's In, Ga and H, taken as those isotopes, over all directions, at a g of 2 and in a much greater field. It isn't one line's width, and where one nucleus gives most of it, ESR may see separate lines. In, Ga and Zn count as bonded to O within 2.65, 2.35 and 2.5 Å, and to H within 2.45, 2.2 and 2.25, and H to O within 1.3. Such a form is almost never the stable one, and many sites have none. Of about 2,100, 99% lay over the mean of the two neighbouring charges in HSE06, and a neutral H atom by 1.7 to 3.2 eV. In eight small radicals in r²SCAN, each element's largest principal values were on average within 3% of those of PySCF with all electrons. In another, whose spin lies in a p orbital of O, r²SCAN's isotropic part there was 50% too large, and HSE06's 4%. At a Zn with spin in its d shell, the core's term that is left out can exceed the isotropic coupling. In six defects' cells in r²SCAN, four k-points moved the largest isotropic coupling by at most 3%, though in three the gap closed, so a larger cell, which wasn't tried, might not hold the electron so. LAK's and HSE06's values are at r²SCAN's structure, and would differ at their own. No second code has repeated a film. Against the largest principal values at ten nuclei, of interstitial Zn in ZnSe, H in CaF₂, muonium in MgO and the radicals ZnH, GaO and InO, HSE06's median miss was 5%, with eight within 30%, which passes our bars of 15% and three quarters. r²SCAN's was 5%, and LAK's 6%. But the only Ga and In among them, in GaO and InO, were 46 and 68% too small in HSE06, 30 and 44% in r²SCAN, and 10 and 12% in LAK. We found no measured coupling of a vacancy, or in a film. Sites with no such form, which can be most of them, give no value. Two sites that lead to one form count once, and a quantity is over those that have it in all its methods. The methods share their atoms, so they can agree on a difference that is only the sample's scatter."], "members": [{"member": "In:Ga:Zn = 2:0:1, cooled at 30 K/ps", "note": "Over 11 values, with a standard error of about 252. In 9, the form is shallow in r²SCAN, and may ionise in a larger cell. In 3, the form relaxes to another structure in HSE06.", "r²SCAN": 3344.0, "LAK": 3544.0, "HSE06": 3660.0}, {"member": "In:Ga:Zn = 2:1:1, cooled at 10 K/ps", "note": "Over 18 values, with a standard error of about 240. In 9, the form is shallow in r²SCAN, and may ionise in a larger cell. In 3, the form lies over another that a wider search found at its site.", "r²SCAN": 2487.0, "LAK": 2510.0, "HSE06": 2694.0}, {"member": "In:Ga:Zn = 2:3:1, cooled at 10 K/ps", "note": "Over 9 values, with a standard error of about 606. In 4, the form is shallow in r²SCAN, and may ionise in a larger cell. In 1, the form lies over another that a wider search found at its site.", "r²SCAN": 4418.0, "LAK": 4546.0, "HSE06": 4755.0}], "agreement": {"margin": 857.0, "all methods": {"on_each_member's_sign": {"agree": 3, "disagree": 0}, "on_each_pair's_order": {"agree": 2, "disagree": 0, "too_close_to_tell": 1}}, "LAK against r²SCAN": {"on_each_member's_sign": {"agree": 3, "disagree": 0}, "on_each_pair's_order": {"agree": 2, "disagree": 0, "too_close_to_tell": 1}, "mean_difference": 117.0, "mean_absolute_difference_as_percent_of_the_mean_size": 3.4, "mean_absolute_difference_in_changes_between_members_as_percent_of_their_mean_size": 9.2}, "HSE06 against r²SCAN": {"on_each_member's_sign": {"agree": 3, "disagree": 0}, "on_each_pair's_order": {"agree": 2, "disagree": 0, "too_close_to_tell": 1}, "mean_difference": 287.0, "mean_absolute_difference_as_percent_of_the_mean_size": 8.4, "mean_absolute_difference_in_changes_between_members_as_percent_of_their_mean_size": 6.7}}}, {"quantity": "the mean over a film of ⁶⁹Ga's isotropic coupling at the metal with the most spin at charge +1, in MHz", "methods_and_checks": ["Plane-wave PAW DFT in VASP 6.6.1, with the potentials In_d, Ga_d_GW, Zn, O and H, at 450 eV, in a periodic amorphous cell of about 72 metal atoms, made self-consistent at the one k-point (¼, ¼, ¼). Each run begins with a rough one in PBEsol, which in a charged cell gives a BRMIX warning, as it starts from neutral atoms. Every run is a single point at a structure that r²SCAN relaxed in our DFT code, in a cell that a learned potential had quenched. A defect's structure is a minimum from a search about one site. It needn't be the lowest there, nor its charge the stable one. The cell has one defect for about 100 O, and a uniform background cancels any charge. Its O are matched to the perfect film's by the least movement, which also names any vacant site, and a distance from the defect is from the nearest of that site and its H. r²SCAN and LAK are meta-GGAs, and HSE06 is a screened hybrid. A hyperfine coupling, as ESR or ENDOR sees it, is between the cell's one unpaired electron and a nucleus, with the atoms at rest, scalar relativity and no spin–orbit coupling. It has an isotropic (Fermi contact) part and a dipolar one, and its principal values include both. The core's polarisation is included for O, and left out for the metals. The nuclear g-factors are 5.586 for ¹H, −0.758 for ¹⁷O, 1.231 for ¹¹⁵In, 1.344 for ⁶⁹Ga and 0.350 for ⁶⁷Zn, from PySCF's table. An atom's spin is that within its own sphere, so the atoms' spins add up to less than one, and H's small sphere holds only about 37% of a neutral H atom's. The spread is the share of the atoms over which the spin lies, by the participation ratio of their spins' sizes. The pattern's standard deviation is that in field of all the ESR lines together, resolved splittings included, from the couplings of all the cell's In, Ga and H, taken as those isotopes, over all directions, at a g of 2 and in a much greater field. It isn't one line's width, and where one nucleus gives most of it, ESR may see separate lines. In, Ga and Zn count as bonded to O within 2.65, 2.35 and 2.5 Å, and to H within 2.45, 2.2 and 2.25, and H to O within 1.3. Such a form is almost never the stable one, and many sites have none. Of about 2,100, 99% lay over the mean of the two neighbouring charges in HSE06, and a neutral H atom by 1.7 to 3.2 eV. In eight small radicals in r²SCAN, each element's largest principal values were on average within 3% of those of PySCF with all electrons. In another, whose spin lies in a p orbital of O, r²SCAN's isotropic part there was 50% too large, and HSE06's 4%. At a Zn with spin in its d shell, the core's term that is left out can exceed the isotropic coupling. In six defects' cells in r²SCAN, four k-points moved the largest isotropic coupling by at most 3%, though in three the gap closed, so a larger cell, which wasn't tried, might not hold the electron so. LAK's and HSE06's values are at r²SCAN's structure, and would differ at their own. No second code has repeated a film. Against the largest principal values at ten nuclei, of interstitial Zn in ZnSe, H in CaF₂, muonium in MgO and the radicals ZnH, GaO and InO, HSE06's median miss was 5%, with eight within 30%, which passes our bars of 15% and three quarters. r²SCAN's was 5%, and LAK's 6%. But the only Ga and In among them, in GaO and InO, were 46 and 68% too small in HSE06, 30 and 44% in r²SCAN, and 10 and 12% in LAK. We found no measured coupling of a vacancy, or in a film. Sites with no such form, which can be most of them, give no value. Two sites that lead to one form count once, and a quantity is over those that have it in all its methods. The methods share their atoms, so they can agree on a difference that is only the sample's scatter."], "members": [{"member": "In:Ga:Zn = 2:1:1, cooled at 10 K/ps", "note": "Over 5 values, with a standard error of about 281. In 1, the form lies over another that a wider search found at its site. In 1, the form is shallow in r²SCAN, and may ionise in a larger cell.", "r²SCAN": 1637.0, "LAK": 1703.0, "HSE06": 1679.0}, {"member": "In:Ga:Zn = 2:3:1, cooled at 10 K/ps", "note": "Over 18 values, with a standard error of about 152. In 5, the form is shallow in r²SCAN, and may ionise in a larger cell. In 3, the form lies over another that a wider search found at its site.", "r²SCAN": 1831.0, "LAK": 1906.0, "HSE06": 1866.0}], "agreement": {"margin": 397.0, "all methods": {"on_each_member's_sign": {"agree": 2, "disagree": 0}, "on_each_pair's_order": {"agree": 0, "disagree": 0, "too_close_to_tell": 1}}, "LAK against r²SCAN": {"on_each_member's_sign": {"agree": 2, "disagree": 0}, "on_each_pair's_order": {"agree": 0, "disagree": 0, "too_close_to_tell": 1}, "mean_difference": 70.5, "mean_absolute_difference_as_percent_of_the_mean_size": 4.1, "mean_absolute_difference_in_changes_between_members_as_percent_of_their_mean_size": null}, "HSE06 against r²SCAN": {"on_each_member's_sign": {"agree": 2, "disagree": 0}, "on_each_pair's_order": {"agree": 0, "disagree": 0, "too_close_to_tell": 1}, "mean_difference": 38.5, "mean_absolute_difference_as_percent_of_the_mean_size": 2.2, "mean_absolute_difference_in_changes_between_members_as_percent_of_their_mean_size": null}}}]}